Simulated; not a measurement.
{"formula": "La2MgHf", "space_group": "P4/mmm", "property": "Bader charges", "method": {"name": "r²SCAN, with Bader's analysis of the density", "program": "our DFT code", "known_error": "In our tests on over 100 crystals, our DFT code's and VASP's mean charges of an element differed by 0.01 e in the median, and by about 0.3 e at most, in perchlorates, where our DFT code's match a calculation with all the electrons."}, "notes": ["A Bader charge is not an oxidation state: in a salt it's usually smaller, and in an alloy it also counts how the atoms share the space.", "Our own script averages the atoms' charges, and gives any maximum of the density on a bond between two like atoms of a non-metal or metalloid to those atoms.", "Electrons between the atoms, as in an electride, count as an atom's unless the density has a maximum there.", "The values leave out spin–orbit coupling."], "values": {"mean_charges_e": {"La": 0.43, "Mg": -0.23, "Hf": -0.62}, "mean_basin_volumes_Å3": {"La": 29.9, "Mg": 27.5, "Hf": 31.7}}, "structure": {"cell": {"a": 3.443, "c": 10.039}, "sites": [["La", "2g", 0, 0, 0.2587], ["Mg", "1c", 0.5, 0.5, 0], ["Hf", "1d", 0.5, 0.5, 0.5]], "relaxed_in": "r²SCAN", "starting_structure": "a calculated one from the Alexandria database"}, "ground_state": {"method": "r²SCAN", "program": "our DFT code", "energy_above_hull_meV_per_atom": 170, "magnetic_order": "none"}, "run_times": {"this_property": ["Our DFT code, r²SCAN single point with Bader charges (4 atoms, 1,800 k-points): 27 s on 4 vCPUs (Intel Xeon)."]}}